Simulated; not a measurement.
{"formula": "TlHP2O7", "space_group": "P2_1/c", "property": "band gap under pressure", "method": {"name": "r²SCAN, from cells of slightly less and more volume with the shape and atoms relaxed, at 0 K", "program": "dft", "known_error": "In our tests of r²SCAN on nine mostly stiff crystals without moments, the gap's dE/d ln V was on average 1.0 eV from the measured one and its dE/dP 7 meV per GPa, though a soft crystal's error per GPa can be many times that."}, "notes": ["The slopes leave out spin–orbit coupling, which can change them.", "The remaining notes are on the crystal's structure and ground state.", "The gap in r²SCAN is typically 20 to 30% too narrow, by our tests."], "values": {"gap_slope_with_pressure_meV_per_GPa": 114, "gap_slope_with_log_volume_eV": -6.08, "least_direct_gap_slope_with_log_volume_eV": -6.02, "hydrostatic_bulk_modulus_GPa": 53.1}, "structure": {"cell": {"a": 7.278, "b": 9.026, "c": 9.928, "beta": 119.35}, "sites": [["Tl", "4e", 0.0246, 0.2074, -0.0011], ["H", "4e", 0.444, 0.5558, 0.7892], ["P", "4e", 0.0606, 0.0067, 0.7358], ["P", "4e", 0.442, 0.6415, 0.2675], ["O", "4e", -0.0031, 0.5067, 0.3631], ["O", "4e", 0.0606, 0.1709, 0.7036], ["O", "4e", 0.0708, 0.0855, 0.4049], ["O", "4e", 0.2992, 0.5528, 0.3208], ["O", "4e", 0.3221, 0.7235, 0.6735], ["O", "4e", 0.3641, 0.1808, 0.0845], ["O", "4e", 0.4833, 0.5368, 0.1609]], "relaxed_in": "r²SCAN", "starting_structure": "a measured one from the Crystallography Open Database"}, "ground_state": {"method": "r²SCAN", "program": "dft", "energy_above_hull_meV_per_atom": 0, "band_gap_eV": 2.68, "band_gap_with_spin_orbit_eV": 2.68, "magnetic_order": "none"}, "notes_on_the_results": {"notes": ["With 2% less and more volume (steps of 0.02 in ln V), and the shape and atoms relaxed, the pressure changes by +1.08 and −1.04 GPa, which is a bulk modulus of 53.1 GPa. Each 1% of volume changes a by 0.60%, b by 0.10% and c by 0.46%, and the angles too.", "The r²SCAN gap changes by +116 meV when squeezed and by −127 meV when stretched, so dE/d ln V is −6.08 eV and dE/dP is 114.4 meV per GPa.", "The least direct gap changes by +118 meV when squeezed and by −123 meV when stretched, so its dE/d ln V is −6.02 eV and its dE/dP is 113.3 meV per GPa."]}, "run_times": {"this_property": ["r²SCAN relaxation in a fixed cell, 9 runs (44 atoms, 72 k-points): from 32 s (4 steps) to 77 s (9 steps) on 16 vCPUs (AMD EPYC), summing to 8.8 min.", "r²SCAN single point with band energies, 3 runs (44 atoms, 20 k-points, bands at 49 k-points): 13 to 45 s each on 16 vCPUs (AMD EPYC), summing to 78 s.", "Together these used 2.7 vCPU-hours."]}}